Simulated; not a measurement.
{"formula": "Ba3Cu2Ga2", "space_group": "C2/m", "property": "relaxed structure and formation energy", "method": {"name": "r²SCAN", "program": "dft", "known_error": "On alloys and other crystals with few anions or none in our tests, it missed measured formation enthalpies by 0.05 eV per atom and volumes by 1.5% on average. Its competing phases and elements may have used any of our builds. Put on one zero, their energies agreed within 0.13 meV per atom in nine of ten, but about one magnetic run in fifty ended in another state."}, "notes": ["A learned potential took the relaxation's first steps, and DFT finished it. No distortion of lower symmetry was looked for, except any that an order of spins or orbitals brings, so the crystal may be unstable against one.", "The hull is built from a list of measured and predicted phases of these elements, in the same method. Most of those were relaxed by a learned potential and then loosely by DFT, which in a few left the potential's cell as it was.", "In our tests the cohesive energies of 22 transition metals missed by 0.4 eV per atom on average, and a compound carries its elements' errors in proportion.", "The states at the Fermi level are averaged over about 0.1 eV.", "A label such as Ba1 counts that element's sites, in the structure's order.", "The formation energy is relative to bcc Ba, fcc Cu and α-Ga.", "Our list of phases has no other structure of this formula, so none was compared."], "values": {"formation_energy_eV_per_atom": -0.211, "energy_above_hull_meV_per_atom": 88, "cohesive_energy_eV_per_atom": 3.01, "band_gap_eV": 0.0, "states_at_fermi_level_per_eV_per_atom": 0.62, "unenhanced_sommerfeld_coefficient_mJ_per_K2_per_mol_of_atoms": 1.47, "density_g_per_cm3": 5.25, "volume_Å3_per_atom": 30.65, "magnetic_order": "none", "dimensions_of_bonding": 3, "is_polar": false, "nearest_neighbours_Å": {"Ga–Ga": 2.48, "Cu–Ga": 2.49, "Ba–Cu": 3.16}, "neighbours": {"Ba1": "6 Cu (2 at 3.34 and 4 at 3.58 Å) and 4 Ga at 3.72 Å", "Ba2": "3 Cu (1 at 3.16 and 2 at 3.30 Å), 5 Ga (2 at 3.40, 1 at 3.49 and 2 at 3.64 Å) and 2 Ba at 3.98 Å", "Cu": "1 Ga at 2.49 Å, 2 Cu at 2.85 Å and 6 Ba at 3.16 to 3.58 Å", "Ga": "1 Ga at 2.48 Å, 1 Cu at 2.49 Å (Ga–Ga–Cu 121°) and 7 Ba at 3.40 to 3.72 Å"}, "lowest_mixture_of_other_formulas": [{"formula": "BaCuGa", "space_group": "P2_13", "share_of_atoms": 0.482, "formation_energy_eV_per_atom": -0.341, "structure_is_from": "Alexandria"}, {"formula": "Ba8Ga7", "space_group": "P2_13", "share_of_atoms": 0.268, "formation_energy_eV_per_atom": -0.468, "structure_is_from": "the Materials Project"}, {"formula": "BaCu", "space_group": "P6_3/mmc", "share_of_atoms": 0.25, "formation_energy_eV_per_atom": -0.039, "structure_is_from": "the Materials Project"}], "energy_above_that_mixture_meV_per_atom": 88}, "structure": {"cell": {"a": 11.614, "b": 4.97, "c": 8.018, "beta": 112.02}, "sites": [["Ba", "2a", 0, 0, 0], ["Ba", "4i", 0.1984, 0, 0.6527], ["Cu", "4i", 0.3036, 0, 0.0774], ["Ga", "4i", 0.4992, 0, 0.654]], "relaxed_in": "r²SCAN", "before_relaxation": {"source": "a calculated one from the Alexandria database", "space_group": "C2/m", "cell": {"a": 11.773, "b": 4.934, "c": 8.193, "beta": 112.58}, "sites": [["Ba", "2a", 0, 0, 0], ["Ba", "4i", 0.1964, 0, 0.6528], ["Cu", "4i", 0.3047, 0, 0.0756], ["Ga", "4i", 0.4952, 0, 0.6554]]}}, "notes_on_the_results": {"notes": ["No moments survive from a start with parallel spins."]}, "run_times": {"relaxation_and_ground_state": ["The learned potential PET-MAD, first guess at the structure, which DFT may not use (7 atoms): 14 s on 4 vCPUs (AMD EPYC).", "r²SCAN single point, 3 runs (7 atoms): from 13 s (180 k-points, light settings) to 27 s (180 k-points, spin-polarised, light settings) on 4 vCPUs (AMD EPYC), summing to 60 s.", "r²SCAN single point (7 atoms, 450 k-points): 9 s on 16 vCPUs (AMD EPYC).", "r²SCAN relaxation (7 atoms, 200 k-points, 6 steps): 9 s on 16 vCPUs (AMD EPYC).", "r²SCAN single point with band energies (7 atoms, 240 k-points, bands at 282 k-points): 9 s on 16 vCPUs (AMD EPYC).", "Together these used 12 vCPU-minutes."]}}